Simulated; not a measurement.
{"formula": "GaN", "space_group": "P4_2/mnm", "property": "effective masses", "method": {"name": "r²SCAN without spin–orbit coupling or phonons, as the bare bands' conductivity masses, averaged over each edge's carriers at 300 K", "program": "The DFT code and BoltzTraP2 26.3.1", "known_error": "In our tests against HSE06 with spin–orbit coupling, r²SCAN's mean masses were 8% off for the electrons of 12 semiconductors and 13% off for the holes of nine, which were mostly too light."}, "notes": ["A carrier's mass is the harmonic mean over directions.", "The distance to the next band is the least at one k-point, among the states within 0.1 eV of the edge.", "The remaining notes are on the crystal's structure and ground state.", "The gap in r²SCAN is typically 20 to 30% too narrow, by our tests."], "values": {"electron_mass_mₑ": 0.2, "electron_density_of_states_mass_mₑ": 0.2, "effective_density_of_conduction_states_at_300_K_per_cm3": 2.2e+18, "conduction_bottom_at": "Γ", "distance_to_the_next_conduction_band_eV": 2.86, "hole_mass_mₑ": 1.3, "hole_masses_by_direction_mₑ": {"in the ab plane": 1.1, "along c": 1.8}, "hole_density_of_states_mass_mₑ": 2.7, "effective_density_of_valence_states_at_300_K_per_cm3": 1.1e+20, "valence_top_at": "Γ", "distance_to_the_next_valence_band_eV": 0.0}, "measured": ["Measured on GaN (P63mc): electron mass 0.22 m_e (300 K, experimental literature value).", "Measured on GaN (phase not stated): electron mass 0.2 m_e (weighted average over directions).", "Measured on GaN (hexagonal, P63mc): hole mass 0.8 m_e (300 K).", "Measured on GaN (wurtzite, P63mc): hole mass 0.68 m_e (in the basal plane, crystal-field split-off hole).", "Measured on GaN (wurtzite, P63mc): hole mass 0.3 m_e (along c, crystal-field split-off hole).", "Measured on GaN (P63mc): hole mass 0.6 m_e (300 K).", "Measured on GaN (wurtzite, P63mc): hole mass 0.512 m_e (in the basal plane, B valence band).", "Measured on GaN (wurtzite, P63mc): hole mass 0.8 m_e.", "Measured on GaN (wurtzite, P63mc): hole mass 0.51 m_e (in the basal plane, light hole)."], "structure": {"cell": {"a": 5.468, "c": 3.182}, "sites": [["Ga", "4f", 0.1792, 0.1792, 0], ["N", "4g", 0.1828, 0.8172, 0]], "relaxed_in": "r²SCAN", "starting_structure": "a calculated one from the Alexandria database"}, "ground_state": {"method": "r²SCAN", "program": "dft", "energy_above_hull_meV_per_atom": 56, "magnetic_order": "none"}, "notes_on_the_results": {"notes": ["The remaining notes are on the crystal's structure and ground state.", "The crystal lies 56 meV per atom above another structure of this formula, one from the Materials Project in space group P6_3mc."]}, "run_times": {"this_property": ["r²SCAN single point with band energies, 5 runs (8 atoms, 90 k-points): from 6 s (bands at 1 k-point) to 9 s (bands at 126 k-points) on 4 vCPUs (AMD EPYC), summing to 37 s.", "r²SCAN single point with band energies, 2 runs (8 atoms, 90 k-points, bands at 320 k-points): 5 to 7 s each on 16 vCPUs (AMD EPYC).", "BoltzTraP2, band interpolation and Boltzmann transport (8 atoms, 5 bands, 366 irreducible k-points): 18 s on 4 vCPUs (AMD EPYC).", "Together these used 6.9 vCPU-minutes."]}}